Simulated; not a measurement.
{"formula": "LaSc3Zn2", "space_group": "P4/mmm", "property": "relaxed structure and formation energy", "method": {"name": "r²SCAN", "program": "dft", "known_error": "On alloys and other crystals with few anions or none in our tests, it missed measured formation enthalpies by 0.05 eV per atom and volumes by 1.5% on average. Its competing phases and elements may have used any of our builds. Put on one zero, their energies agreed within 0.13 meV per atom in nine of ten, but about one magnetic run in fifty ended in another state."}, "notes": ["A learned potential took the relaxation's first steps, and DFT finished it. No distortion of lower symmetry was looked for, except any that an order of spins or orbitals brings, so the crystal may be unstable against one.", "The hull is built from a list of measured and predicted phases of these elements, in the same method. Most of those were relaxed by a learned potential and then loosely by DFT, which in a few left the potential's cell as it was.", "In our tests the cohesive energies of 22 transition metals missed by 0.4 eV per atom on average, and a compound carries its elements' errors in proportion.", "The states at the Fermi level are averaged over about 0.1 eV.", "A label such as Sc1 counts that element's sites, in the structure's order.", "The formation energy is relative to double hcp La, hcp Sc (ferromagnetic in r²SCAN, unlike the real metal; the moments lower that metal by about 40 meV per Sc atom) and hcp Zn.", "Our list of phases has no other structure of this formula, so none was compared."], "caution": "Some of these results are doubtful; see the notes after them.", "values": {"formation_energy_eV_per_atom": -0.237, "energy_above_hull_meV_per_atom": 46, "cohesive_energy_eV_per_atom": 3.4, "band_gap_eV": 0.0, "states_at_fermi_level_per_eV_per_atom": 0.7, "unenhanced_sommerfeld_coefficient_mJ_per_K2_per_mol_of_atoms": 1.64, "density_g_per_cm3": 5.0, "volume_Å3_per_atom": 22.4, "magnetic_order": "antiferromagnetic", "kind_of_order_is_decided_in_this_method": true, "net_moment_μB_per_formula_unit": 0.0, "dimensions_of_bonding": 3, "is_polar": false, "nearest_neighbours_Å": {"Sc–Zn": 2.89, "La–La": 3.39}, "neighbours": {"La": "4 La at 3.39 Å and 8 Sc at 3.53 Å [cuboctahedron]", "Sc1": "8 Zn at 2.91 Å and 6 Sc (2 at 3.27 and 4 at 3.39 Å)", "Sc2": "4 Zn at 2.89 Å, 5 Sc (1 at 3.27 and 4 at 3.39 Å) and 4 La at 3.53 Å", "Zn": "8 Sc (4 at 2.89 and 4 at 2.91 Å) and 5 Zn (1 at 3.29 and 4 at 3.39 Å)"}, "lowest_mixture_of_other_formulas": [{"formula": "Sc2Zn", "space_group": "Pnma", "share_of_atoms": 0.5, "formation_energy_eV_per_atom": -0.295, "structure_is_from": "OQMD"}, {"formula": "ScZn", "space_group": "Pm-3m", "share_of_atoms": 0.333, "formation_energy_eV_per_atom": -0.407, "structure_is_from": "the Materials Project"}, {"formula": "La", "share_of_atoms": 0.167}], "energy_above_that_mixture_meV_per_atom": 46}, "structure": {"cell": {"a": 3.386, "c": 11.725}, "sites": [["La", "1a", 0, 0, 0], ["Sc", "1d", 0.5, 0.5, 0.5], ["Sc", "2h", 0.5, 0.5, 0.221], ["Zn", "2g", 0, 0, 0.3596]], "relaxed_in": "r²SCAN", "before_relaxation": {"source": "a calculated one from the Alexandria database", "space_group": "P4/mmm", "cell": {"a": 3.39, "c": 11.818}, "sites": [["La", "1a", 0, 0, 0], ["Sc", "1d", 0.5, 0.5, 0.5], ["Sc", "2h", 0.5, 0.5, 0.2218], ["Zn", "2g", 0, 0, 0.3602]]}}, "notes_on_the_results": {"notes": ["Only some starts reach its moments, and DFT often gives such a metal moments that the real one lacks, so this one's may not be real."]}, "run_times": {"relaxation_and_ground_state": ["The learned potential PET-MAD, first guess at the structure, which DFT may not use (6 atoms): 17 s on 4 vCPUs (AMD EPYC).", "r²SCAN single point, 20 runs: from 7 s (6 atoms, 324 k-points, light settings) to 31 s (12 atoms, 200 k-points, spin-polarised, light settings) on 4 vCPUs (AMD EPYC), summing to 5.7 min.", "r²SCAN single point, 3 runs (12 atoms, spin-polarised): from 9 s (192 k-points, light settings) to 21 s (484 k-points) on 16 vCPUs (AMD EPYC), summing to 40 s.", "r²SCAN relaxation (6 atoms, 256 k-points, 5 steps): 15 s on 4 vCPUs (AMD EPYC).", "r²SCAN relaxation (12 atoms, 144 k-points, spin-polarised, 5 steps): 21 s on 16 vCPUs (AMD EPYC).", "r²SCAN single point with band energies (12 atoms, 484 k-points, bands at 100 k-points, spin-polarised): 26 s on 16 vCPUs (AMD EPYC).", "Together these used 48 vCPU-minutes."]}}